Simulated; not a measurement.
{"formula": "Cs2Ni3Se4", "space_group": "Fmmm", "property": "Seebeck coefficient against doping and temperature", "of": {"carriers": "electrons"}, "method": {"name": "Boltzmann equation at a constant relaxation time, on r²SCAN's bands with spin–orbit coupling and without rVV10", "program": "The DFT code and BoltzTraP2 26.3.1", "known_error": "In our tests on 18 doped crystals with gaps under 1 eV in r²SCAN, it missed 76 measured coefficients by 24 μV/K in the median, and nine in ten by under 100."}, "notes": ["BoltzTraP2 interpolated the bands from 321 k-points that symmetry leaves distinct, and misses further points near the edges by about 1 meV.", "Each mass is that of one parabolic band with as many electrons and the same conductivity or Seebeck coefficient. Those are of the electrons alone, and count the undoped crystal's own among them.", "The values without an axis are for grains of all orientations side by side.", "While one sign of carrier conducts, the coefficient depends on how the relaxation time changes with energy, and not on its length. The second set of values has scattering in proportion to the density of states, which in doped crystals missed measurements by more, nearly always falling short, and sometimes had the wrong sign.", "The highest power factor is sought among the dopings of 10¹⁷ to 10²¹ per cm³ that give the coefficient the carriers' own sign, and leave the Fermi level within 0.5 eV of the gap.", "Doping only moves the Fermi level in the static crystal's bands, which is crude at 10²¹ per cm³. Phonon drag and polarons are left out, and whether the crystal can be so doped or so heated isn't calculated."], "caution": "Some of these results are doubtful; see the notes after them.", "values": {"net_doping_per_cm3": [1e+18, 1e+19, 1e+20, 1e+21], "seebeck_coefficient_microvolt_per_K": {"300 K": [-669, -471, -280, -108], "600 K": [-713, -546, -348, -152], "900 K": [-248, -458, -375, -177]}, "seebeck_coefficient_with_scattering_by_density_of_states_microvolt_per_K": {"300 K": [-573, -376, -194, -80], "600 K": [-658, -493, -298, -122], "900 K": [-173, -407, -341, -152]}, "seebeck_coefficient_by_axis_microvolt_per_K": {"a": {"300 K": [-646, -449, -259, -100], "600 K": [-703, -535, -338, -148], "900 K": [-233, -449, -370, -174]}, "b": {"300 K": [-708, -510, -313, -118], "600 K": [-714, -562, -364, -162], "900 K": [-147, -426, -385, -186]}, "c": {"300 K": [-682, -484, -291, -110], "600 K": [-741, -545, -347, -146], "900 K": [-606, -549, -368, -165]}}, "conductivity_over_relaxation_time_1e18_per_ohm_m_s": {"300 K": [0.022, 0.22, 2.2, 20], "600 K": [0.019, 0.18, 1.8, 17], "900 K": [0.12, 0.2, 1.5, 14]}, "conductivity_over_relaxation_time_by_axis_1e18_per_ohm_m_s": {"a": {"300 K": [0.037, 0.37, 3.5, 28], "600 K": [0.028, 0.27, 2.7, 23], "900 K": [0.17, 0.28, 2.1, 19]}, "b": {"300 K": [0.017, 0.17, 1.8, 20], "600 K": [0.019, 0.18, 1.8, 17], "900 K": [0.14, 0.21, 1.5, 14]}, "c": {"300 K": [0.012, 0.12, 1.2, 12], "600 K": [0.011, 0.11, 1.0, 9.6], "900 K": [0.046, 0.1, 0.84, 7.5]}}, "undoped_seebeck_coefficient_microvolt_per_K": {"600 K": -187, "900 K": -201}, "undoped_seebeck_coefficient_with_scattering_by_density_of_states_microvolt_per_K": {"600 K": -111, "900 K": -124}, "undoped_seebeck_coefficient_by_axis_microvolt_per_K": {"a": {"600 K": -177, "900 K": -185}, "b": {"600 K": 1, "900 K": -93}, "c": {"600 K": -877, "900 K": -612}}, "undoped_conductivity_over_relaxation_time_1e18_per_ohm_m_s": {"600 K": 0.0049, "900 K": 0.11}, "undoped_conductivity_over_relaxation_time_by_axis_1e18_per_ohm_m_s": {"a": {"600 K": 0.0073, "900 K": 0.16}, "b": {"600 K": 0.0058, "900 K": 0.13}, "c": {"600 K": 0.0017, "900 K": 0.041}}, "undoped_carriers_of_each_sign_per_cm3": {"600 K": 1.6e+17, "900 K": 4.8e+18}, "fermi_level_above_the_conduction_band_bottom_eV": {"300 K": [-0.13, -0.07, 0.0, 0.09], "600 K": [-0.32, -0.2, -0.08, 0.06], "900 K": [-0.41, -0.35, -0.18, 0.02]}, "conductivity_mass_in_electron_masses": {"300 K": [1.3, 1.3, 1.3, 1.4], "600 K": [1.5, 1.5, 1.5, 1.7], "900 K": [1.9, 1.9, 1.9, 2.1]}, "seebeck_mass_in_electron_masses": {"300 K": [3.9, 3.9, 4.0, 4.0], "600 K": [3.5, 3.5, 3.5, 3.1], "900 K": [2.9, 2.9, 2.9, 2.6]}, "highest_power_factor_over_relaxation_time_1e10_W_per_m_K2_s": {"300 K": 26, "600 K": 40, "900 K": 43}, "doping_at_that_power_factor_per_cm3": {"300 K": 5e+20, "600 K": 7e+20, "900 K": 9e+20}, "seebeck_coefficient_at_that_power_factor_microvolt_per_K": {"300 K": -155, "600 K": -182, "900 K": -190}, "gap_of_these_bands_eV": 0.85}, "structure": {"cell": {"a": 6.156, "b": 10.51, "c": 14.463}, "sites": [["Cs", "8i", 0, 0, 0.34], ["Ni", "4a", 0, 0, 0], ["Ni", "8e", 0.25, 0.25, 0], ["Se", "16m", 0, 0.1676, 0.1046]], "relaxed_in": "r²SCAN+rVV10", "starting_structure": "a calculated one from the Materials Project"}, "ground_state": {"method": "r²SCAN+rVV10", "program": "dft", "energy_above_hull_meV_per_atom": 0, "magnetic_order": "none"}, "notes_on_the_results": {"notes": ["The undoped crystal's own electrons and holes change the coefficient by 10 μV/K or more up to 10¹⁸ per cm³ at 600 K and up to 10¹⁹ at 900 K, and the second set's often at heavier doping and lower temperature too. Those values hang on the gap, and on giving electrons and holes the same relaxation time. r²SCAN usually makes a gap too narrow. HSE06 gives these bands a gap of 1.93 eV.", "The bands have a gap of 0.85 eV, against a gap of 0.85 eV without spin–orbit coupling.", "Within 0.3 eV of their bottom, the conduction bands have minima at a point near k = (0.39, 0, 1) (2 valleys) and at a point near k = (0.17, 0.64, 1) (2 valleys, 0.04 eV higher). Here k is in the reciprocal axes of the conventional cell. Valleys with a barrier of under 15 meV between them count as one.", "The undoped values hang on the gap, and the coefficient above all on the assumption that electrons and holes have the same relaxation time. At 300 K the gap is too wide for the sums to give them.", "The remaining notes are on the crystal's structure and ground state.", "At its size, the gap in r²SCAN+rVV10 is typically 20 to 40% too narrow, by our tests, and can be under half the real one."]}, "run_times": {"this_property": ["r²SCAN single point, 2 runs (9 atoms): 7 s (45 k-points) and 13 s (192 k-points) on 4 vCPUs (AMD EPYC).", "r²SCAN single point with band energies (9 atoms, 5×5×5 k-mesh, bands at 122 k-points): 11 s on 16 vCPUs (AMD EPYC).", "r²SCAN single point with band energies, 2 runs (9 atoms, 5×5×5 k-mesh): 13 s (bands at 30 k-points) and 18 s (bands at 61 k-points) on 4 vCPUs (AMD EPYC).", "r²SCAN+SOC single point with band energies, 3 runs (9 atoms, 84 k-points): from 17 s (bands at 42 k-points) to 60 s (bands at 214 k-points) on 16 vCPUs (Intel Xeon), summing to 2.0 min.", "BoltzTraP2, band interpolation and Boltzmann transport (9 atoms, 12 bands, 321 irreducible k-points): 5 s on 4 vCPUs (AMD EPYC).", "BoltzTraP2, band interpolation and search for valleys (9 atoms, 12 bands, 321 irreducible k-points): 3 s on 4 vCPUs (AMD EPYC).", "Together these used 38 vCPU-minutes."]}}